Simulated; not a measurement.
{"formula": "AgCu2F4", "space_group": "C2/c", "property": "orbital make-up of the electronic states", "method": {"name": "r²SCAN+U (U = 3 eV on Cu), with Löwdin's projections of the states", "program": "our DFT code", "known_error": "In our tests on eleven compounds of Cr to Ni, VASP's U, which acts on other orbitals than our DFT code's, gave the d states 1 to 9 points more of the valence edge, in one made the lowest empty state another band's, and moved the d states' centre up by up to 0.4 eV and the anion's p down by up to 0.6 in the five where those were compared, while another choice of orbitals often changes a share by 10 to 60% of itself."}, "notes": ["Our DFT code projects the states on free atoms' orbitals, made orthogonal by Löwdin's method, and our own script averages over energy, so counts and shares are approximate.", "A shell's centre is the mean energy of the middle 80% of its filled states, over all its element's atoms, and its marks are the means around their 10% and 90% points. Its count includes its share of the bonds, so a formally empty shell has one too.", "What a shell has below the lowest energy that is counted, as in the 2s bands of N, O and F, is left out, so its count can be short.", "Energies are from the valence-band top, and states are counted down to −12 eV. A shell may have gaps between its marks, so its centre is a mean and needn't be a level. Weight in a distant band can pull a mark far out, and the centre too.", "The U lowers the filled states of the shell that it acts on and raises the empty ones, so these figures depend on its size.", "The shares of the highest filled and the lowest empty state are means over any states that are degenerate with them. Those within 0.3 eV can differ, since a flatter band nearby can outweigh that state.", "The rest of the states lies in shells that aren't named, such as most elements' outer s, or in no orbital, as between the atoms. At the lowest empty state it is so large that the named shells are a poor description. Most metals' empty p shells aren't projected on, so their neighbours' counts and shares take in part of that weight.", "The remaining notes are on the crystal's structure and ground state.", "In our tests on five chlorides and bromides, the gap in r²SCAN with a U was up to 1.5 eV too narrow. We have tested no fluoride, whose gap may be several eV too narrow.", "r²SCAN+U can choose the wrong magnetic order, or give one to a crystal that really has none.", "Where Cu is beyond divalent, the gap and the moments can be false: r²SCAN with a U gave both to LaCuO₃, whose films are paramagnetic metals (Wang et al., arXiv:2504.07369, 2025).", "With a U, an order of the d orbitals can distort a crystal far more than it really does."], "caution": "The crystal's structure or ground state is in some doubt; see the notes after the results.", "values": {"filled_shells": {"Ag 4d": {"electrons_per_atom": 9.9, "centre_eV": -2.13, "lower_mark_eV": -3.7, "upper_mark_eV": -1.8}, "Cu 3d": {"electrons_per_atom": 9.5, "centre_eV": -3.08, "lower_mark_eV": -6.7, "upper_mark_eV": -0.7}, "F 2p": {"electrons_per_atom": 5.7, "centre_eV": -5.38, "lower_mark_eV": -7.1, "upper_mark_eV": -3.1}}, "shares_within_0.3_eV_of_the_valence_band_top_percent": {"Cu 3d": 80, "F 2p": 16, "Ag 4d": 1, "the rest": 3}, "shares_within_0.3_eV_of_the_conduction_band_bottom_percent": {"Cu 3d": 72, "F 2p": 21, "Ag 4d": 1, "the rest": 6}, "shares_of_the_highest_filled_state_percent": {"Cu 3d": 81, "F 2p": 17, "the rest": 2}, "shares_of_the_lowest_empty_state_percent": {"Cu 3d": 30, "F 2p": 6, "Ag 4d": 1, "the rest": 64}}, "structure": {"cell": {"a": 7.606, "b": 10.49, "c": 5.205, "beta": 123.22}, "sites": [["Ag", "4e", 0, 0.3864, 0.25], ["Cu", "4a", 0, 0, 0], ["Cu", "4c", 0.25, 0.25, 0], ["F", "8f", 0.1001, 0.2001, 0.5834], ["F", "8f", 0.2182, 0.4242, 0.8651]], "relaxed_in": "r²SCAN+U (U = 3 eV on Cu)", "starting_structure": "a calculated one from the Alexandria database"}, "ground_state": {"method": "r²SCAN+U", "program": "our DFT code", "energy_above_hull_meV_per_atom": 140, "magnetic_order": "antiferromagnetic", "kind_of_order_is_decided_in_this_method": false}, "notes_on_the_results": {"notes": ["The remaining notes are on the crystal's structure and ground state.", "The crystal's relaxation began in space group I4_1/a with 14 atoms in the primitive cell, and didn't keep that symmetry.", "The magnetic order is undecided, since a start with parallel spins from this structure ends lower.", "Against the structure on which the magnetic orders were first compared, the lowest one's relaxation strains the crystal by up to 15.6% and shifts atoms by up to 0.25 Å.", "Relaxed from the crystal's structure, a start with parallel spins ends as low or lower, so the magnetic order is in doubt.", "The electrons with a U may settle in several states, and this is the lowest that a search found in this cell."]}, "run_times": {"this_property": ["Our DFT code, r²SCAN+U single point with density of states (28 atoms, 100 k-points, 648-point k-mesh for the density of states, spin-polarised): 8.8 min on 16 vCPUs (AMD EPYC)."]}}